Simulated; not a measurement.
{"formula": "Nd2Mn3Sb4S12", "space_group": "P-1", "property": "Bader charges", "method": {"name": "r²SCAN, with Bader's analysis of the density", "program": "our DFT code", "known_error": "In our tests on ten compounds of lanthanides with 4f in the core, our DFT code's charge on the lanthanide was 0.03 to 0.08 e higher than VASP's, and no other element's differed by more."}, "notes": ["Sites are numbered by element in the order of the structure's list, and are given only where an element's atoms differ by 0.05 e or more.", "A Bader charge is not an oxidation state: in a salt it's usually smaller, and in an alloy it also counts how the atoms share the space.", "Our own script averages the atoms' charges, and gives any maximum of the density on a bond between two like atoms of a non-metal or metalloid to those atoms.", "The values leave out spin–orbit coupling.", "The remaining notes are on the crystal's structure and ground state.", "Nd is calculated as trivalent, with its 4f electrons held in the core, so their moment and levels are left out. Its PAW file is pslibrary's, regenerated with an added f projector that was set by agreement with VASP.", "The ground state's values with spin–orbit coupling are our DFT code's without it, plus the changes that VASP finds in r²SCAN, since our DFT code can't add it with our PAW files that hold 4f electrons in the core.", "r²SCAN can choose the wrong magnetic order, or give one to a crystal that really has none."], "caution": "The crystal's structure or ground state is in some doubt; see the notes after the results.", "values": {"mean_charges_e": {"Nd": 1.95, "Mn": 1.27, "Sb": 1.29, "S": -1.07}, "charges_of_unlike_sites_e": {"Sb1": 1.32, "Sb2": 1.26, "S1": -0.96, "S2": -1.01, "S3": -1.13, "S4": -1.14, "S5": -1.11, "S6": -1.09}, "mean_basin_volumes_Å3": {"Nd": 18.6, "Mn": 11.9, "Sb": 22.0, "S": 25.8}}, "structure": {"cell": {"a": 3.906, "b": 10.227, "c": 12.167, "alpha": 93.58, "beta": 98.3, "gamma": 100.84}, "sites": [["Nd", "2i", 0.1168, 0.3446, 0.8614], ["Mn", "1a", 0, 0, 0], ["Mn", "2i", 0.2267, 0.9947, 0.3827], ["Sb", "2i", 0.273, 0.7365, 0.82], ["Sb", "2i", 0.4855, 0.6652, 0.4488], ["S", "2i", 0.0912, 0.4717, 0.6505], ["S", "2i", 0.1369, 0.0849, 0.1966], ["S", "2i", 0.1856, 0.8626, 0.5441], ["S", "2i", 0.265, 0.4405, 0.103], ["S", "2i", 0.4148, 0.821, 0.0231], ["S", "2i", 0.4834, 0.1956, 0.7101]], "relaxed_in": "r²SCAN", "starting_structure": "a measured one from the Crystallography Open Database"}, "ground_state": {"method": "r²SCAN", "program": "our DFT code", "energy_above_hull_meV_per_atom": 10, "magnetic_order_without_4f_moments": "antiferromagnetic"}, "notes_on_the_results": {"notes": ["The remaining notes are on the crystal's structure and ground state.", "The crystal's relaxation began in space group C2/m with 21 atoms in the primitive cell, and didn't keep that symmetry.", "Without a U, the gap in r²SCAN of a compound with moments on an open d shell can be several times too narrow."]}, "run_times": {"this_property": ["Our DFT code, r²SCAN single point with Bader charges (42 atoms, 48 k-points, spin-polarised): 1.7 min on 16 vCPUs (AMD EPYC)."]}}